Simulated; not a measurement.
{"formula": "NbV2Mo", "space_group": "P4/mmm", "property": "plasma frequency and Fermi velocity", "method": {"name": "r²SCAN", "program": "The DFT code and BoltzTraP2 26.3.1", "known_error": "In our tests on 28 metals, its plasma frequencies missed the measured ones by 13% in the median and were mostly too high, most of all in the magnets Fe and FeSn, at 1.7 and 2.6 times the measured."}, "notes": ["BoltzTraP2 interpolated the bands from 2616 irreducible k-points. The sums over the Fermi surface are at 300 K, without spin–orbit coupling. The plasma frequency is Drude's, unscreened. All electrons are taken to have one mean free path λ, which isn't calculated. Correlations that make electrons heavier are left out.", "These are the figures of the magnetic order that is given, and can change much with that order."], "caution": "The crystal's structure or ground state is in some doubt; see the notes after the results.", "structure": {"cell": {"a": 3.098, "c": 6.263}, "sites": [["Nb", "1a", 0, 0, 0], ["V", "2h", 0.5, 0.5, 0.2622], ["Mo", "1b", 0, 0, 0.5]], "relaxed_in": "r²SCAN", "starting_structure": "a calculated one from the Alexandria database"}, "values": {"plasma_frequency_eV": 5.96, "rms_fermi_velocity_1e5_m_per_s": 4.29, "resistivity_times_mean_free_path_1e-16_ohm_m2": 6.46, "lowest_plasma_frequency_eV": 4.91, "highest_plasma_frequency_eV": 6.43, "resistivity_times_mean_free_path_along_best_axis_1e-16_ohm_m2": 5.46, "resistivity_times_mean_free_path_along_worst_axis_1e-16_ohm_m2": 10.2}, "ground_state": {"method": "r²SCAN", "program": "dft", "energy_above_hull_meV_per_atom": 72, "magnetic_order": "antiferromagnetic"}, "notes_on_the_results": {"notes": ["The plasma frequency is 6.43 eV in the ab plane and 4.91 along c, with a root mean square of 5.96. On their own k-mesh, these sums have 1.11 states per eV and atom at the Fermi level.", "The resistivity times λ is 5.46 × 10⁻¹⁶ Ω m² in the ab plane and 10.2 along c, with a harmonic mean of 6.46.", "The remaining notes are on the crystal's structure and ground state.", "DFT often gives a metal weak moments that the real one lacks, so this one's may not be real."]}, "run_times": {"this_property": ["r²SCAN single point with band energies, 13 runs (8 atoms, 1,944 k-points, spin-polarised): from 23 s (bands at 87 k-points) to 39 s (bands at 533 k-points) on 16 vCPUs (AMD EPYC), summing to 6.5 min.", "BoltzTraP2, band interpolation and Boltzmann transport, 5 runs (8 atoms, 20 bands): from 14 s (161 irreducible k-points) to 90 s (2,616 irreducible k-points) on 4 vCPUs (AMD EPYC), summing to 2.7 min.", "Together these used 1.9 vCPU-hours."]}}